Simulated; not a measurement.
{"subject": "cubic BN with C on 6.25% of the B sites (5.3×10²¹ cm⁻³)", "series": ["Dopants on 6.25% of the B sites of cubic BN (5.3×10²¹ cm⁻³)", "C on B in cubic BN"], "host": {"name": "cubic BN", "space_group": "F-43m", "conventional_vectors_ang": {"a": [3.61, 0.0, 0.0], "b": [0.0, 3.61, 0.0], "c": [0.0, 0.0, 3.61]}, "about": "Its lattice was relaxed beforehand in our DFT code, with r²SCAN.", "conduction_edge_at": "X", "valence_edge_at": "Γ"}, "cell": {"about": "One neutral dopant in a periodic cell with the undoped lattice, so the dopants form an ordered array, all of them substitutional, with no pairs, clusters or compensating defects. It doesn't show whether so much can be dissolved, or how much of it would be active in a real sample. In particular, one neutral dopant can't form a negative DX centre by taking another's electron.", "formula": "B15N16C", "nearest_dopants_apart_ang": 6.3, "vectors_ang": [[-3.61, 3.61, 3.61], [3.61, -3.61, 3.61], [3.61, 3.61, -3.61]]}, "structure": {"method": "r²SCAN in VASP 6.6.1 (our patched build), on a k-mesh of 4×4×4, shifted off Γ, with our own optimiser. PBEsol first relaxed 6 starts with no symmetry in a cell of 64 atoms: the dopant on its site, with its neighbours moved out or in, with a bond broken in either of two ways, and shaken. r²SCAN then relaxed the lowest few there, each with the symmetry that it nearly had, and the best once more with no symmetry and a bond stretched. The lowest, and up to three others that might be lower at this concentration, were then relaxed in this cell. A form with less symmetry is taken only if it's lower by about 0.03 eV. In r²SCAN, a dopant whose valence differs from the replaced atom's began with a moment, and unless one is given lost it, or was lower without it. A hybrid's own relaxation, which wasn't run, might trap a carrier that this leaves free.", "site": "B site, beside 4 N", "point_group": "3m", "keeps_the_site's_symmetry": false, "dopant's_move_ang": 0.3, "bonds_ang": ["N 1.462", "N 1.462", "N 1.462", "N 2.034"], "moment_bohr_magnetons": 1.0, "the_replaced_atom's_bonds_ang": ["N 1.563", "N 1.563", "N 1.563", "N 1.563"], "atoms_near_the_dopant_ang": ["C 0.000 0.000 0.000", "N 0.732 -1.032 -0.732", "N -1.032 0.732 -0.732", "N 0.732 0.732 1.032", "N -1.174 -1.174 1.174", "B -0.163 1.646 -1.646", "B 1.646 1.646 0.163", "B 1.646 -0.163 -1.646", "B 1.628 -0.189 1.979", "B -1.979 1.628 0.189", "B -0.189 1.628 1.979", "B -0.189 -1.979 -1.628", "B 1.628 -1.979 0.189", "B -1.979 -0.189 -1.628", "N 0.712 0.712 -2.541", "N 2.541 0.712 -0.712", "N 0.712 2.541 -0.712", "B -0.205 -1.978 1.978", "B -1.978 -0.205 1.978", "B -1.978 -1.978 0.205", "N 2.533 -1.076 1.076", "N -1.076 2.533 1.076", "N -1.076 -1.076 -2.533"], "other_forms": [{"energy_over_it_eV": 0.56, "site": "B site, beside 4 N", "point_group": "-43m", "keeps_the_site's_symmetry": true, "dopant's_move_ang": 0.0, "bonds_ang": ["N 1.512", "N 1.512", "N 1.512", "N 1.512"]}]}, "lattice_strain": {"method": "r²SCAN in VASP 6.6.1 (our patched build): the doped cell's stress, less the undoped cell's and corrected for the plane waves' cutoff and the forces left on its atoms, over the host's stiffness. This is the strain that would free the cell, to first order, averaged over the dopant's orientations. It includes the free carriers' own effect. The bands below are at the undoped lattice, and the gap's further change is the undoped host's under this strain, in r²SCAN.", "known_error": "Against measured lattices, for 17 dopants in Si, Ge, diamond, GaAs, GaSb and two oxides, the median error in the strain over the dopants' density was 0.25 Å³, or 9%, with every sign right, which passed our check. In those oxides, Nb's in SrTiO₃ was 1% too large, and Sn's in In₂O₃ 37% too small. It has no layered host.", "mean_linear_strain_percent": 0.198, "linear_strain_over_the_dopants'_density_ang3": 0.37, "gap's_further_change_eV": -0.008}, "bands": {"method": "Each method is a self-consistent run in VASP 6.6.1 (our patched build) on the structure above, with a Gaussian smearing of 0.08 eV and no spin–orbit coupling. Our own script unfolds its orbitals by projecting them on the host's Bloch states. A doped cell's band edge is where most of the weight of the host's edge state has gone, so the dopant's own states may lie in the gap beyond it. Where the dopant splits degenerate states, an edge or valley is the mean of those that fold onto one k-point of the cell. Changes are from the same cell with no dopant, and an edge's own shift is against the mean potential at the cores of the host's atoms beyond the dopant's neighbours. A share on an atom is that of the weight within all the atoms' spheres. Carriers count as free where over half of their orbital (or 35%, if that gives a whole number of them) lies on the host's few states nearest the edge, or nearly all on its nearest dozen, and the edge itself holds some. Two filled orbitals that share one such state evenly count as one. The plane waves reach 430 eV, with the PAW files B_GW, C_GW and N_GW. Levels are from the doped cell's valence edge, and their ranges are over the k-points that were run. The dopant's own are the states with over a quarter of their weight on it, within the energies that were looked at. For these levels, an edge that isn't well defined is taken as the undoped cell's, aligned by the potential at the cores, or, in a cell with no free carriers or partly filled band, as its lowest empty level, if that is higher.", "known_error": "Which of a dopant's carriers are bound, and its own levels, weren't checked against measurements, and one dopant in a cell can't be a mixture of charge states. Mo on 6.25% of In₂O₃'s In sites has no free electrons here in HSE06, though measured Mo-doped films have 2 to 5×10²⁰ cm⁻³. In our tests on F in ZnO and Al in Si, a cutoff of 620 eV with finer grids moved the meta-GGAs' change of gap, Fermi level and mass by at most 1%. For Al in 54 atoms of Si, a finer k-mesh moved HSE06's by 3%, 1% and under 1%. The array's shape matters. For 147 dopants in two shapes of cell, scaled to one concentration, r²SCAN's change of gap differed by a median of 0.012 eV (28% of it), and for one in ten by over 0.04 eV, or more than its own size.", "HSE06, a screened hybrid": {"k_mesh": "3×3×3, through Γ", "spin": "It was started with a moment, and the array's moments are all parallel. An edge's level is the two spins' mean.", "outcome": "It gives no free carriers.", "moment_bohr_magnetons": {"cell": 1.0, "in_the_dopant's_sphere": 0.44, "in_its_neighbours'": 0.13}, "undoped_gap_eV": 5.787, "conduction_edge": {"note": "It isn't well defined, since the dopant spreads its weight over levels that lie well apart.", "split_in_the_majority_spin_between": [{"shift_eV": -2.786, "weight_percent": 14}, {"shift_eV": 0.062, "weight_percent": 66}, {"shift_eV": 0.942, "weight_percent": 17}]}, "valence_edge": {"note": "It isn't well defined, since the dopant spreads its weight over levels that lie well apart.", "split_in_the_minority_spin_between": [{"shift_eV": -1.313, "weight_percent": 9}, {"shift_eV": -0.139, "weight_percent": 64}, {"shift_eV": 0.795, "weight_percent": 23}]}, "gap_between_the_cell's_filled_and_empty_bands_at_the_k_points_run_eV": 1.377, "impurity_bands_in_the_gap": [{"spin": "majority", "mean_eV": 3.59, "range_eV": [3.0, 3.69], "filled_percent": 100, "on_the_dopant_percent": 46, "on_its_neighbours_percent": 32, "can_hold_electrons": 1}], "dopant's_own_levels": [{"shell": "p", "spin": "majority", "range_at_its_few_k_points_eV": [3.43, 3.69], "on_the_dopant_percent": 46}, {"shell": "p", "spin": "minority", "range_at_its_few_k_points_eV": [6.03, 6.49], "on_the_dopant_percent": 42}], "energies_looked_at_eV": [-0.1, 9.3], "notes": ["Its k-mesh is too coarse to give a wide band's mean level or filling, and may part one such band into several entries."]}, "r²SCAN, a meta-GGA": {"k_mesh": "6×6×6, shifted off Γ", "spin": "It was started with a moment, and the array's moments are all parallel. An edge's level is the two spins' mean.", "outcome": "It gives no free carriers.", "moment_bohr_magnetons": {"cell": 1.0, "in_the_dopant's_sphere": 0.45, "in_its_neighbours'": 0.12}, "undoped_gap_eV": 4.99, "conduction_edge": {"note": "It isn't well defined, since the dopant spreads its weight over levels that lie well apart.", "split_in_the_majority_spin_between": [{"shift_eV": -2.129, "weight_percent": 15}, {"shift_eV": 0.052, "weight_percent": 66}, {"shift_eV": 0.885, "weight_percent": 16}]}, "valence_edge": {"note": "It isn't well defined, since the dopant spreads its weight over levels that lie well apart.", "split_in_the_minority_spin_between": [{"shift_eV": -1.275, "weight_percent": 8}, {"shift_eV": -0.132, "weight_percent": 64}, {"shift_eV": 0.719, "weight_percent": 24}]}, "gap_between_the_cell's_filled_and_empty_bands_at_the_k_points_run_eV": 0.681, "impurity_bands_in_the_gap": [{"spin": "majority", "mean_eV": 3.44, "range_eV": [2.86, 3.64], "filled_percent": 100, "on_the_dopant_percent": 45, "on_its_neighbours_percent": 32, "can_hold_electrons": 1}], "dopant's_own_levels": [{"shell": "p", "lies": "in the gap", "spin": "majority", "mean_eV": 3.44, "range_eV": [2.98, 3.64], "filled_percent": 100, "on_the_dopant_percent": 45}, {"shell": "p", "lies": "in the conduction band", "spin": "minority", "mean_eV": 5.5, "range_eV": [4.77, 5.77], "filled_percent": 0, "on_the_dopant_percent": 42}], "energies_looked_at_eV": [-0.1, 8.5]}, "TASK, a meta-GGA made for band gaps": {"k_mesh": "6×6×6, shifted off Γ", "spin": "It was started with a moment, and the array's moments are all parallel. An edge's level is the two spins' mean.", "outcome": "It gives no free carriers.", "moment_bohr_magnetons": {"cell": 1.0, "in_the_dopant's_sphere": 0.48, "in_its_neighbours'": 0.09}, "undoped_gap_eV": 5.445, "conduction_edge": {"note": "It isn't well defined, since the dopant spreads its weight over levels that lie well apart.", "split_in_the_majority_spin_between": [{"shift_eV": -2.42, "weight_percent": 14}, {"shift_eV": 0.063, "weight_percent": 66}, {"shift_eV": 0.818, "weight_percent": 16}]}, "valence_edge": {"note": "It isn't well defined, since the dopant spreads its weight over levels that lie well apart.", "split_in_the_minority_spin_between": [{"shift_eV": -1.337, "weight_percent": 8}, {"shift_eV": -0.124, "weight_percent": 64}, {"shift_eV": 0.712, "weight_percent": 24}]}, "gap_between_the_cell's_filled_and_empty_bands_at_the_k_points_run_eV": 0.823, "impurity_bands_in_the_gap": [{"spin": "majority", "mean_eV": 3.62, "range_eV": [3.02, 3.82], "filled_percent": 100, "on_the_dopant_percent": 46, "on_its_neighbours_percent": 32, "can_hold_electrons": 1}], "dopant's_own_levels": [{"shell": "p", "lies": "in the gap", "spin": "majority", "mean_eV": 3.62, "range_eV": [3.15, 3.82], "filled_percent": 100, "on_the_dopant_percent": 46}, {"shell": "p", "lies": "in the conduction band", "spin": "minority", "mean_eV": 5.84, "range_eV": [5.1, 6.1], "filled_percent": 0, "on_the_dopant_percent": 43}], "energies_looked_at_eV": [-0.1, 8.9]}, "LAK, a meta-GGA made for gaps and bonding": {"k_mesh": "6×6×6, shifted off Γ", "spin": "It was started with a moment, and the array's moments are all parallel. An edge's level is the two spins' mean.", "outcome": "It gives no free carriers.", "moment_bohr_magnetons": {"cell": 1.0, "in_the_dopant's_sphere": 0.46, "in_its_neighbours'": 0.12}, "undoped_gap_eV": 5.528, "conduction_edge": {"note": "It isn't well defined, since the dopant spreads its weight over levels that lie well apart.", "split_in_the_majority_spin_between": [{"shift_eV": -2.497, "weight_percent": 13}, {"shift_eV": 0.046, "weight_percent": 66}, {"shift_eV": 0.727, "weight_percent": 17}]}, "valence_edge": {"note": "It isn't well defined, since the dopant spreads its weight over levels that lie well apart.", "split_in_the_minority_spin_between": [{"shift_eV": -1.284, "weight_percent": 9}, {"shift_eV": -0.13, "weight_percent": 64}, {"shift_eV": 0.753, "weight_percent": 23}]}, "gap_between_the_cell's_filled_and_empty_bands_at_the_k_points_run_eV": 1.005, "impurity_bands_in_the_gap": [{"spin": "majority", "mean_eV": 3.55, "range_eV": [3.03, 3.75], "filled_percent": 100, "on_the_dopant_percent": 46, "on_its_neighbours_percent": 33, "can_hold_electrons": 1}], "dopant's_own_levels": [{"shell": "p", "lies": "in the gap", "spin": "majority", "mean_eV": 3.55, "range_eV": [3.14, 3.75], "filled_percent": 100, "on_the_dopant_percent": 46}, {"shell": "p", "lies": "in the conduction band", "spin": "minority", "mean_eV": 5.81, "range_eV": [5.16, 6.05], "filled_percent": 0, "on_the_dopant_percent": 44}], "energies_looked_at_eV": [-0.1, 9.0]}, "agreement": "The methods agree on the number of free carriers."}, "run_times": ["PBEsol relaxation of a doped cell in VASP, 6 runs (64 atoms): 119 to 320 s each on 8 vCPUs (AMD EPYC, Intel Xeon).", "r²SCAN relaxation of a doped cell in VASP (64 atoms): 474 s on 16 vCPUs (AMD EPYC).", "r²SCAN relaxation of a doped cell in VASP, 3 runs (32 to 64 atoms): 85 to 400 s each on 8 vCPUs (AMD EPYC).", "r²SCAN relaxation of a doped cell in VASP (64 atoms): 1,557 s on 32 vCPUs (Intel Xeon).", "r²SCAN stress of the doped cell in VASP (32 atoms): 773 s on 8 vCPUs (Intel Xeon).", "r²SCAN stress of the undoped cell in VASP (32 atoms): 219 s on 8 vCPUs (AMD EPYC).", "r²SCAN bands of the doped cell in VASP (32 atoms): 227 s on 16 vCPUs (AMD EPYC).", "r²SCAN bands of the undoped cell in VASP (32 atoms): 107 s on 8 vCPUs (Intel Xeon).", "TASK bands of the doped cell in VASP (32 atoms): 224 s on 16 vCPUs (AMD EPYC).", "TASK bands of the undoped cell in VASP (32 atoms): 107 s on 8 vCPUs (Intel Xeon).", "LAK bands of the doped cell in VASP (32 atoms): 167 s on 16 vCPUs (Intel Xeon).", "LAK bands of the undoped cell in VASP (32 atoms): 92 s on 8 vCPUs (Intel Xeon).", "HSE06 bands of the doped cell in VASP (32 atoms): 467 s on 32 vCPUs (Intel Xeon).", "HSE06 bands of the undoped cell in VASP (32 atoms): 247 s on 16 vCPUs (Intel Xeon)."]}